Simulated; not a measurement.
{"formula": "CsAuTe", "space_group": "Pmma", "property": "refractive index and optical absorption", "method": {"name": "r²SCAN+rVV10 by independent particles, moved to HSE06's gap, without excitons, local fields, phonons or spin–orbit coupling", "program": "dft", "known_error": "In our tests on 54 crystals with direct gaps over 1.2 eV, it missed the refractive index measured below the gap by 3% on average, while Abbe numbers were about a quarter too high, and absorption near the edge was often only half the measured."}, "notes": ["If p, d or f levels of Au and Te form a band edge, spin–orbit coupling mixes them, which can brighten a weak or forbidden transition, though not one that parity forbids, and can shrink the spread between polarisations.", "The onsets share the error of HSE06's gap. In our tests on 150 semiconductors to which it gave 1 to 4 eV, HSE06 missed the measured gap by 0.3 eV on average, and was up to about 1 eV too narrow in ionic ones.", "The remaining notes are on the crystal's structure and ground state.", "The gap in r²SCAN+rVV10 is typically 20 to 30% too narrow, by our tests.", "With spin–orbit coupling a gap in r²SCAN+rVV10 is usually too narrow, so it needn't be nearer the real one than the gap without."], "caution": "Some of these results are doubtful; see the notes after them.", "structure": {"cell": {"a": 6.051, "b": 5.32, "c": 7.247}, "sites": [["Cs", "2e", 0.25, 0, 0.2882], ["Au", "2b", 0, 0.5, 0], ["Te", "2f", 0.25, 0.5, 0.7054]], "relaxed_in": "r²SCAN+rVV10", "starting_structure": "a measured one from the Crystallography Open Database"}, "values": {"refractive_index_at_long_wavelengths": 2.45, "electronic_permittivity": 5.99, "refractive_index_at_589_nm": 2.8, "refractive_index_at_589_nm_by_polarisation": {"along a": 3.22, "along b": 2.16, "along c": 2.92}, "birefringence_at_long_wavelengths": 0.584, "birefringence_at_589_nm": 1.066, "abbe_number": null, "onset_of_direct_absorption_at_1_per_μm_eV": 2.29, "onset_above_band_gap_eV": 0.51, "onset_of_direct_absorption_at_10_per_μm_eV": 2.67, "direct_absorption_at_589_nm_per_μm": 0.076, "efficiency_of_an_ideal_solar_cell_0.5_μm_thick_by_direct_absorption_percent": 13.1}, "ground_state": {"method": "r²SCAN+rVV10", "program": "dft", "energy_above_hull_meV_per_atom": 0, "magnetic_order": "none"}, "notes_on_the_results": {"notes": ["Every transition is moved up by 0.38 eV, which makes the least direct gap 1.78 eV, as in HSE06. That is also its band gap.", "The transition across r²SCAN+rVV10's least direct gap, at Γ, is weak: its Kane energy 2|p|²/m is 0.04 eV, as a mean over polarisations (0.00 along a, 0.12 along b and 0.00 along c). The first transition at that point whose mean Kane energy is 1 eV or more lies 0.56 eV higher.", "Direct absorption that is under 1 per μm, but can still matter in a thick piece, begins at the least direct gap of 1.78 eV.", "Some polarisation reaches 1 per μm at 2.28 eV, and at 3.03 eV all of them do, a spread of 0.75 eV. By axis, it is first reached at 2.28 eV along a, 3.03 eV along b and 2.96 eV along c.", "Up to 9 eV, the mean ε₂, smoothed, has peaks of 9.2 at 3.6 eV and 8.3 at 4.2 eV.", "Light of 589 nm lies above the direct gap, so the index there is the real part of a complex one, which we haven't tested and which can change fast with the wavelength. The mean index rises by 0.3217 from 656 to 486 nm, for an Abbe number of 5.6, which doesn't count, since the crystal absorbs at or near those wavelengths.", "Sunlight (AM1.5G) offers 20.3 mA/cm² above the band gap of 1.78 eV, of which a film 500 nm thick on a mirror, with no reflection at its front, absorbs 9.8. With only the radiative loss of a perfect absorber with that gap, a film's efficiency would be 13.1%.", "Spin–orbit coupling, which is left out, narrows the least direct gap by 0.13 eV, and may move the onsets by as much.", "The remaining notes are on the crystal's structure and ground state.", "Learned potentials relaxed some other structures of this formula and put them higher, and DFT didn't calculate them, so one may still be lower."]}, "run_times": {"this_property": ["HSE06 single point with band energies (6 atoms, 90 k-points, bands at 2 k-points): 21 s on 16 vCPUs (AMD EPYC).", "r²SCAN+rVV10 single point with independent-particle optics, 2 runs (6 atoms, 72 k-points): 15 s (1 k-point for the optics, 12 empty bands) and 1.9 min (40 empty bands) on 4 vCPUs (AMD EPYC).", "Together these used 14 vCPU-minutes."]}}